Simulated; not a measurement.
{"series": "Ions by the loss of H from ZrH₄₋ₙFₙ, in the gas", "what_changes": "the number of H ligands that F replaces, n", "about": "These values are gathered from the members' own records, and the series may have further members that aren't given here. A pair of members is compared in the methods that have both. The methods disagree on it if two put it in opposite orders, each by more than any stated margin, and it's otherwise too close to tell if one is within that margin. Signs are counted likewise. A percentage is null where the mean size is within the margin. Agreement between methods doesn't show that they're right.", "quantities": [{"quantity": "the threshold at 0 K of dissociative attachment, with the electron on what is lost, in eV", "methods_and_checks": ["A threshold is the least energy that an electron has to bring for the parts at rest, with no barrier or resonance calculated, and a negative one means that the step gives out energy. Single points in PySCF, in a triple-zeta basis with diffuse functions (quadruple zeta for CCSD(T)), on ωB97X-D3(BJ) structures, with a shared spin–orbit shift and, unless the value is vertical, zero-point energy. A member may never have been made. Each ion has the lowest form that any start reached. Other isomers weren't searched for, and may lie lower. Thresholds of attachment aren't checked against measurements."], "members": [{"member": "e⁻ + ZrH4 → ZrH3 + H⁻", "ωB97M-V": 2.31, "PBE0-D3(BJ)": 2.35, "r²SCAN-D4": 2.3, "B2GP-PLYP-D3(BJ)": 2.49, "CCSD(T)": 2.36}, {"member": "e⁻ + ZrH2F2 → ZrHF2 + H⁻", "ωB97M-V": 2.39, "PBE0-D3(BJ)": 2.43, "r²SCAN-D4": 2.38, "B2GP-PLYP-D3(BJ)": 2.55, "CCSD(T)": 2.43}, {"member": "e⁻ + ZrHF3 → ZrF3 + H⁻", "ωB97M-V": 2.39, "PBE0-D3(BJ)": 2.42, "r²SCAN-D4": 2.36, "B2GP-PLYP-D3(BJ)": 2.55, "CCSD(T)": 2.43}], "agreement": {"margin": 0.05, "all methods": {"on_each_member's_sign": {"agree": 3, "disagree": 0}, "on_each_pair's_order": {"agree": 2, "disagree": 0, "too_close_to_tell": 1}}, "PBE0-D3(BJ) against ωB97M-V": {"on_each_member's_sign": {"agree": 3, "disagree": 0}, "on_each_pair's_order": {"agree": 2, "disagree": 0, "too_close_to_tell": 1}, "mean_difference": 0.0367, "mean_absolute_difference_as_percent_of_the_mean_size": 1.6, "mean_absolute_difference_in_changes_between_members_as_percent_of_their_mean_size": 12.5}, "r²SCAN-D4 against ωB97M-V": {"on_each_member's_sign": {"agree": 3, "disagree": 0}, "on_each_pair's_order": {"agree": 2, "disagree": 0, "too_close_to_tell": 1}, "mean_difference": -0.0167, "mean_absolute_difference_as_percent_of_the_mean_size": 0.7, "mean_absolute_difference_in_changes_between_members_as_percent_of_their_mean_size": 25.0}, "B2GP-PLYP-D3(BJ) against ωB97M-V": {"on_each_member's_sign": {"agree": 3, "disagree": 0}, "on_each_pair's_order": {"agree": 2, "disagree": 0, "too_close_to_tell": 1}, "mean_difference": 0.167, "mean_absolute_difference_as_percent_of_the_mean_size": 7.1, "mean_absolute_difference_in_changes_between_members_as_percent_of_their_mean_size": 25.0}, "CCSD(T) against ωB97M-V": {"on_each_member's_sign": {"agree": 3, "disagree": 0}, "on_each_pair's_order": {"agree": 2, "disagree": 0, "too_close_to_tell": 1}, "mean_difference": 0.0433, "mean_absolute_difference_as_percent_of_the_mean_size": 1.8, "mean_absolute_difference_in_changes_between_members_as_percent_of_their_mean_size": 12.5}}}, {"quantity": "the threshold at 0 K of dissociative ionisation, in eV", "methods_and_checks": ["A threshold is the least energy that an electron has to bring for the parts at rest, with no barrier or resonance calculated, and a negative one means that the step gives out energy. Single points in PySCF, in a triple-zeta basis with diffuse functions (quadruple zeta for CCSD(T)), on ωB97X-D3(BJ) structures, with a shared spin–orbit shift and, unless the value is vertical, zero-point energy. A member may never have been made. Each ion has the lowest form that any start reached. Other isomers weren't searched for, and may lie lower. The check that follows covers only the members that are marked as within it. On 16 measured thresholds of dissociative ionisation (of halomethanes, three hydrides and three carbonyls), ωB97M-V is off by a mean of 0.25 eV (2.1%), which passes the limit of 3% that was set beforehand, as do its trends."], "members": [{"member": "e⁻ + ZrH4 → ZrH3⁺ + H + 2 e⁻", "ωB97M-V": 10.48, "PBE0-D3(BJ)": 10.39, "r²SCAN-D4": 10.49, "B2GP-PLYP-D3(BJ)": 10.43, "CCSD(T)": 10.5}, {"member": "e⁻ + ZrH2F2 → ZrHF2⁺ + H + 2 e⁻", "ωB97M-V": 10.84, "PBE0-D3(BJ)": 10.73, "r²SCAN-D4": 10.73, "B2GP-PLYP-D3(BJ)": 10.79, "CCSD(T)": 10.87}, {"member": "e⁻ + ZrHF3 → ZrF3⁺ + H + 2 e⁻", "ωB97M-V": 11.04, "PBE0-D3(BJ)": 10.92, "r²SCAN-D4": 10.9, "B2GP-PLYP-D3(BJ)": 11.0, "CCSD(T)": 11.09}], "agreement": {"margin": 0.05, "all methods": {"on_each_member's_sign": {"agree": 3, "disagree": 0}, "on_each_pair's_order": {"agree": 3, "disagree": 0}}, "PBE0-D3(BJ) against ωB97M-V": {"on_each_member's_sign": {"agree": 3, "disagree": 0}, "on_each_pair's_order": {"agree": 3, "disagree": 0}, "mean_difference": -0.107, "mean_absolute_difference_as_percent_of_the_mean_size": 1.0, "mean_absolute_difference_in_changes_between_members_as_percent_of_their_mean_size": 5.4}, "r²SCAN-D4 against ωB97M-V": {"on_each_member's_sign": {"agree": 3, "disagree": 0}, "on_each_pair's_order": {"agree": 3, "disagree": 0}, "mean_difference": -0.08, "mean_absolute_difference_as_percent_of_the_mean_size": 0.8, "mean_absolute_difference_in_changes_between_members_as_percent_of_their_mean_size": 26.8}, "B2GP-PLYP-D3(BJ) against ωB97M-V": {"on_each_member's_sign": {"agree": 3, "disagree": 0}, "on_each_pair's_order": {"agree": 3, "disagree": 0}, "mean_difference": -0.0467, "mean_absolute_difference_as_percent_of_the_mean_size": 0.4, "mean_absolute_difference_in_changes_between_members_as_percent_of_their_mean_size": 1.8}, "CCSD(T) against ωB97M-V": {"on_each_member's_sign": {"agree": 3, "disagree": 0}, "on_each_pair's_order": {"agree": 3, "disagree": 0}, "mean_difference": 0.0333, "mean_absolute_difference_as_percent_of_the_mean_size": 0.3, "mean_absolute_difference_in_changes_between_members_as_percent_of_their_mean_size": 5.4}}}, {"quantity": "the threshold at 0 K of dissociative attachment, with the electron on what remains, in eV", "methods_and_checks": ["A threshold is the least energy that an electron has to bring for the parts at rest, with no barrier or resonance calculated, and a negative one means that the step gives out energy. Single points in PySCF, in a triple-zeta basis with diffuse functions (quadruple zeta for CCSD(T)), on ωB97X-D3(BJ) structures, with a shared spin–orbit shift and, unless the value is vertical, zero-point energy. A member may never have been made. Each ion has the lowest form that any start reached. Other isomers weren't searched for, and may lie lower. Thresholds of attachment aren't checked against measurements."], "members": [{"member": "e⁻ + ZrH4 → ZrH3⁻ + H", "note": "The singlet of ZrH3⁻ lies too close to its triplet to be sure of its spin.", "ωB97M-V": 2.35, "PBE0-D3(BJ)": 2.16, "r²SCAN-D4": 2.16, "B2GP-PLYP-D3(BJ)": 2.37, "CCSD(T)": 2.37}, {"member": "e⁻ + ZrH2F2 → ZrHF2⁻ + H", "ωB97M-V": 2.33, "PBE0-D3(BJ)": 2.21, "r²SCAN-D4": 2.2, "B2GP-PLYP-D3(BJ)": 2.25, "CCSD(T)": 2.22}, {"member": "e⁻ + ZrHF3 → ZrF3⁻ + H", "ωB97M-V": 2.15, "PBE0-D3(BJ)": 2.11, "r²SCAN-D4": 2.22, "B2GP-PLYP-D3(BJ)": 2.04, "CCSD(T)": 2.03}], "agreement": {"margin": 0.05, "all methods": {"on_each_member's_sign": {"agree": 3, "disagree": 0}, "on_each_pair's_order": {"agree": 0, "disagree": 1, "too_close_to_tell": 2}}, "PBE0-D3(BJ) against ωB97M-V": {"on_each_member's_sign": {"agree": 3, "disagree": 0}, "on_each_pair's_order": {"agree": 1, "disagree": 0, "too_close_to_tell": 2}, "mean_difference": -0.117, "mean_absolute_difference_as_percent_of_the_mean_size": 5.1, "mean_absolute_difference_in_changes_between_members_as_percent_of_their_mean_size": 75.0}, "r²SCAN-D4 against ωB97M-V": {"on_each_member's_sign": {"agree": 3, "disagree": 0}, "on_each_pair's_order": {"agree": 0, "disagree": 1, "too_close_to_tell": 2}, "mean_difference": -0.0833, "mean_absolute_difference_as_percent_of_the_mean_size": 5.7, "mean_absolute_difference_in_changes_between_members_as_percent_of_their_mean_size": 130.0}, "B2GP-PLYP-D3(BJ) against ωB97M-V": {"on_each_member's_sign": {"agree": 3, "disagree": 0}, "on_each_pair's_order": {"agree": 2, "disagree": 0, "too_close_to_tell": 1}, "mean_difference": -0.0567, "mean_absolute_difference_as_percent_of_the_mean_size": 3.1, "mean_absolute_difference_in_changes_between_members_as_percent_of_their_mean_size": 65.0}, "CCSD(T) against ωB97M-V": {"on_each_member's_sign": {"agree": 3, "disagree": 0}, "on_each_pair's_order": {"agree": 2, "disagree": 0, "too_close_to_tell": 1}, "mean_difference": -0.07, "mean_absolute_difference_as_percent_of_the_mean_size": 3.7, "mean_absolute_difference_in_changes_between_members_as_percent_of_their_mean_size": 70.0}}}]}